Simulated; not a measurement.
{"formula": "MnNbO4", "space_group": "C2/m", "property": "refractive index and optical absorption", "method": {"name": "r²SCAN+U by independent particles, moved to HSE06's gap, without excitons, local fields, phonons or spin–orbit coupling", "program": "dft", "known_error": "We have no test on magnets, and in our tests on 54 other crystals with direct gaps over 1.2 eV, it missed the refractive index measured below the gap by 3% on average."}, "notes": ["The onsets share the error of HSE06's gap. In our tests on 44 magnetic insulators of 3d metals, HSE06 missed the measured gap, mostly an edge of absorption, by 0.7 eV on average, and was usually too wide.", "The remaining notes are on the crystal's structure and ground state.", "In our tests on oxides, the gap in r²SCAN with a U missed measured ones by 0.5 eV on average, and was about as often too wide as too narrow.", "r²SCAN+U can choose the wrong magnetic order, or give one to a crystal that really has none."], "caution": "Some of these results are doubtful; see the notes after them.", "structure": {"cell": {"a": 12.058, "b": 3.858, "c": 6.93, "beta": 106.65}, "sites": [["Mn", "4i", 0.2007, 0, 0.3075], ["Nb", "4i", 0.105, 0, 0.7319], ["O", "4i", 0.0584, 0, 0.3711], ["O", "4i", 0.1314, 0, 0.9955], ["O", "4i", 0.266, 0, 0.6647], ["O", "4i", 0.36, 0, 0.2982]], "relaxed_in": "r²SCAN+U (U = 1.7 eV on Mn)", "starting_structure": "a calculated one from the Alexandria database"}, "values": {"refractive_index_at_long_wavelengths": 2.15, "electronic_permittivity": 4.62, "refractive_index_at_589_nm": 2.28, "refractive_index_at_589_nm_by_polarisation": {"nearly perpendicular to the ab plane": 2.13, "at 4° from a": 2.23, "along b": 2.47}, "birefringence_at_long_wavelengths": 0.163, "birefringence_at_589_nm": 0.35, "abbe_number": null, "onset_of_direct_absorption_at_1_per_μm_eV": 2.55, "onset_above_band_gap_eV": 0.45, "onset_of_direct_absorption_at_10_per_μm_eV": 2.55, "direct_absorption_at_589_nm_per_μm": 0, "efficiency_of_an_ideal_solar_cell_0.5_μm_thick_by_direct_absorption_percent": 8.5}, "ground_state": {"method": "r²SCAN+U", "program": "dft", "energy_above_hull_meV_per_atom": 27, "magnetic_order": "antiferromagnetic"}, "notes_on_the_results": {"notes": ["Every transition is moved up by 1.45 eV, which makes the least direct gap 2.55 eV, as in HSE06. The band gap in HSE06 is 2.10 eV, and without phonons nothing is absorbed between the two.", "The transition across r²SCAN+U's least direct gap is forbidden or nearly so: its Kane energy 2|p|²/m is under 0.01 eV. The first transition at that point whose mean Kane energy is 1 eV or more lies 0.96 eV higher. But absorption is strong just above that gap, so the transition across the least direct gap doesn't describe the edge.", "Some polarisation reaches 1 per μm at 2.55 eV, and at 3.94 eV all of them do, a spread of 1.39 eV. The first polarisation lies along b and the last at 53° from c, 90° apart. In between, the strongest absorption falls back to 1.3 per μm, at 3.27 eV.", "Up to 10 eV, the mean ε₂, smoothed, has peaks of 1.3 at 3.7 eV, 6.1 at 7.1 eV and 6.2 at 8.0 eV.", "The mean index rises by 0.6660 from 656 to 486 nm, for an Abbe number of 1.9, which doesn't count, since the crystal absorbs at or near those wavelengths.", "Sunlight (AM1.5G) offers 12.5 mA/cm² above the band gap of 2.10 eV, of which a film 500 nm thick on a mirror, with no reflection at its front, absorbs 5.2 by direct transitions. With only the radiative loss of a perfect absorber with that gap, a film's efficiency would be 8.5%. With so indirect a gap a real film also absorbs with a phonon's help, as silicon does, and could be far more efficient. That is as uncertain as the absorption near the edge.", "The shift exceeds the gap that it corrects, so the strength of the absorption near the edge is uncertain. Where that absorption is strong, the index is uncertain too, even at long wavelengths. In a magnet one shift for all transitions is crude, and those within an ion's own shell, which colour many such crystals, are missing.", "The remaining notes are on the crystal's structure and ground state.", "Another structure of this formula, one built by analogy in space group Cmmm, lies 7 meV per atom below the crystal."]}, "run_times": {"this_property": ["HSE06 single point with band energies (24 atoms, 36 k-points, bands at 5 k-points, spin-polarised): 96 s on 16 vCPUs (AMD EPYC).", "r²SCAN+U single point with independent-particle optics, 2 runs (24 atoms, 120 k-points, spin-polarised): 51 s (1 k-point for the optics, 71 empty bands) and 36 min (109 empty bands) on 16 vCPUs (AMD EPYC).", "Together these used 10 vCPU-hours."]}}